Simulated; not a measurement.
{"formula": "ZrMnSb2", "space_group": "P-3m1", "property": "magnetic moments under pressure", "method": {"name": "r²SCAN, from cells of slightly less and more volume with the shape and atoms relaxed, at 0 K", "program": "dft", "known_error": "In our tests of r²SCAN on three strongly magnetic metals, the net moment's fall with pressure was within 12% of the measured one in two of them, but three times too small in YFe₂, and in 29 crystals whose d ln m/d ln V was 1 or more, another meta-GGA found no magnetic order in half, and typically differed by a factor of two in the rest."}, "notes": ["The values leave out spin–orbit coupling.", "The remaining notes are on the crystal's structure and ground state.", "r²SCAN can give a metal moments that are too large, or that the real one lacks, and can choose the wrong order."], "structure": {"cell": {"a": 4.062, "c": 6.592}, "sites": [["Zr", "1a", 0, 0, 0], ["Mn", "1b", 0, 0, 0.5], ["Sb", "2d", "1/3", "2/3", 0.269]], "relaxed_in": "r²SCAN", "starting_structure": "a calculated one from the Alexandria database"}, "values": {"log_moment_slope_with_log_volume": 0.47, "hydrostatic_bulk_modulus_GPa": 69.0}, "ground_state": {"method": "r²SCAN", "program": "dft", "energy_above_hull_meV_per_atom": 0, "magnetic_order": "ferromagnetic"}, "notes_on_the_results": {"notes": ["With 2% less and more volume (steps of 0.02 in ln V), and the shape and atoms relaxed, in the same magnetic order, the pressure changes by +1.44 and −1.32 GPa, which is a bulk modulus of 69.0 GPa. Each 1% of volume changes a by 0.36% and c by 0.28%.", "The integral of the spin density's size, which is 1.19 μB per atom, changes by −0.99% when squeezed and by +0.90% when stretched, so d ln m/d ln V is 0.47. The net moment changes by −0.053 and +0.050 μB per formula unit."]}, "run_times": {"this_property": ["r²SCAN relaxation in a fixed cell, 5 runs (4 atoms, 2,560 k-points, spin-polarised): from 15 s (1 step) to 33 s (2 steps) on 16 vCPUs (Intel Xeon), summing to 2.0 min."]}}